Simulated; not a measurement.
{"formula": "BaLaAl2Ge", "space_group": "Cmcm", "property": "Bader charges", "method": {"name": "r²SCAN, with Bader's analysis of the density", "program": "our DFT code", "known_error": "In our tests on over 100 crystals, our DFT code's and VASP's mean charges of an element differed by 0.01 e in the median, and by about 0.3 e at most, in perchlorates, where our DFT code's match a calculation with all the electrons."}, "notes": ["Sites are numbered by element in the order of the structure's list, and are given only where an element's atoms differ by 0.05 e or more.", "A Bader charge is not an oxidation state: in a salt it's usually smaller, and in an alloy it also counts how the atoms share the space.", "Our own script averages the atoms' charges, and gives any maximum of the density on a bond between two like atoms of a non-metal or metalloid to those atoms.", "Electrons between the atoms, as in an electride, count as an atom's unless the density has a maximum there."], "values": {"mean_charges_e": {"Ba": 1.11, "La": 1.36, "Al": -0.17, "Ge": -2.12}, "charges_of_unlike_sites_e": {"Al1": 0.04, "Al2": -0.39}, "mean_basin_volumes_Å3": {"Ba": 31.8, "La": 25.4, "Al": 22.8, "Ge": 39.1}}, "structure": {"cell": {"a": 4.238, "b": 28.574, "c": 4.688}, "sites": [["Ba", "4c", 0, 0.2, 0.25], ["La", "4c", 0, 0.5701, 0.25], ["Al", "4c", 0, 0.8881, 0.25], ["Al", "4c", 0, 0.9778, 0.25], ["Ge", "4c", 0, 0.3395, 0.25]], "relaxed_in": "r²SCAN", "starting_structure": "a calculated one, made by putting other elements into a structure from the Materials Project or the Crystallography Open Database and relaxing it with the learned potential PET-OMat"}, "ground_state": {"method": "r²SCAN", "program": "our DFT code", "energy_above_hull_meV_per_atom": 14, "magnetic_order": "none"}, "run_times": {"this_property": ["Our DFT code, r²SCAN single point with Bader charges (10 atoms, 432 k-points): 13 s on 16 vCPUs (AMD EPYC)."]}}